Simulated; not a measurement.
{"formula": "Mn", "space_group": "I-43m", "property": "dilute substitutional solute", "of": {"solute": "Cu"}, "method": {"name": "r²SCAN supercell, relaxed in a fixed cell and corrected for its strain", "program": "dft", "known_error": "In pure non-magnetic metals, plain r²SCAN missed 22 measured heats of solution by 0.13 eV on average and up to 0.5, 32 changes of volume by 0.6 Å³ and up to 3.8, with transition metals' the worst, and 18 bindings with a vacancy by 0.07 eV and up to 0.2, and all three heats at saturation were 0.3 to 0.7 eV too high; no magnet was checked in this functional."}, "notes": ["No site between the atoms was calculated. Each relaxation kept its starting symmetry, so a lower form with less would have been missed. Zero-point motion and the entropy of vibrations are left out.", "An element's sites are numbered in the order in which the structure lists them.", "The remaining notes are on the crystal's structure and ground state.", "A real form can lie above another if it is made at high pressure or temperature. DFT can also misrank two forms, as r²SCAN puts rutile above anatase, and hcp Co above bcc.", "r²SCAN can give a metal moments that are too large, or that the real one lacks, and can choose the wrong order.", "r²SCAN's large moments on Mn made several metals' volumes over 5% too large in our tests."], "caution": "The crystal's structure or ground state is in some doubt; see the notes after the results.", "values": {"replaces": "Mn", "site": ["Mn", "24g", 0.0966, 0.0966, 0.7104], "heat_of_solution_from_its_element_eV": -0.16, "the_same_with_the_replaced_atom_put_in_its_reference_form_eV": -0.28, "heat_of_solution_at_saturation_eV": null, "change_of_volume_Å3_per_solute_atom": -0.5}, "structure": {"cell": {"a": 9.396}, "sites": [["Mn", "2a", 0, 0, 0], ["Mn", "8c", 0.1697, 0.1697, 0.1697], ["Mn", "24g", 0.0966, 0.0966, 0.7104], ["Mn", "24g", 0.1417, 0.1417, 0.4574]], "relaxed_in": "r²SCAN", "starting_structure": "a measured one from the Crystallography Open Database"}, "ground_state": {"method": "r²SCAN", "program": "dft", "energy_above_hull_meV_per_atom": 119, "magnetic_order": "ferrimagnetic"}, "notes_on_the_results": {"notes": ["One atom of Cu took the place of one of Mn in a ferrimagnetic supercell of 58 atoms that repeats every 9.4 Å, and the atoms were relaxed in the fixed cell. Each of four unlike sites was calculated.", "Its heat of solution on Mn3 is −0.28 eV, counted from fcc Cu (space group Fm-3m). It would be 0.04 eV on Mn4, 0.22 eV on Mn2 and 0.47 eV on Mn1. At saturation the heat on Mn3 is 0.08 eV, with a chemical potential, counted from the element at 0 K, of −0.36 eV for Cu, in equilibrium with solid Mn₂Cu from our own calculations. That heat depends on how stable solid Mn₂Cu really is, for which only a predicted structure was used. The higher that is, the less dissolves. The heats in these notes put the replaced atom in its element's reference form, which by this method lies 119 meV per atom below the host. That lowers them by as much, or by more where a compound sets one. The heat at saturation isn't settled for this form of the host, and is only for information.", "Relaxing moves the nearest atoms: 10 Mn by between 0.14 Å inwards and 0.06 Å outwards. By the cell's stress and the host's bulk modulus, each atom of Cu would shrink the crystal by 0.5 Å³, or 3% of a mean atom's volume. The Cu has next to no moment. It changes the crystal's net moment by +4.15 μB.", "The remaining notes are on the crystal's structure and ground state.", "Its volume ends 17% larger than in the measured structure from which it began, which is beyond the usual error.", "Another structure of this formula, in space group Im-3m, lies 119 meV per atom below the crystal."]}, "run_times": {"this_property": ["Choice of a supercell: 2 s on 16 vCPUs (AMD EPYC).", "r²SCAN single point, 13 runs (spin-polarised): from 50 s (58 atoms, 3×3×3 k-mesh) to 12 min (58 atoms, 256 k-points) on 16 vCPUs, summing to 36 min.", "r²SCAN single point, 2 runs (58 atoms, 256 k-points, spin-polarised): 9.2 to 17 min each on 32 vCPUs (AMD EPYC).", "r²SCAN relaxation in a fixed cell, 8 runs (58 atoms, 3×3×3 k-mesh, spin-polarised): from 77 s (5 steps) to 6.4 min (6 steps) on 16 vCPUs (AMD EPYC), summing to 25 min.", "Together these used 30 vCPU-hours.", "Its runs, timed or not, include those on the perfect crystal, but not any shared ones behind its elements' energies and its competing phases."]}}